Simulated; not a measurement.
{"formula": "Rh5IrZn4", "space_group": "P4/mmm", "property": "Bader charges", "method": {"name": "r²SCAN, with Bader's analysis of the density", "program": "our DFT code", "known_error": "In our tests on over 100 crystals, our DFT code's and VASP's mean charges of an element differed by 0.01 e in the median, and by about 0.3 e at most, in perchlorates, where our DFT code's match a calculation with all the electrons."}, "notes": ["Sites are numbered by element in the order of the structure's list, and are given only where an element's atoms differ by 0.05 e or more.", "A Bader charge is not an oxidation state: in a salt it's usually smaller, and in an alloy it also counts how the atoms share the space.", "Our own script averages the atoms' charges, and gives any maximum of the density on a bond between two like atoms of a non-metal or metalloid to those atoms.", "Electrons between the atoms, as in an electride, count as an atom's unless the density has a maximum there.", "The values leave out spin–orbit coupling."], "values": {"mean_charges_e": {"Rh": -0.35, "Ir": -0.07, "Zn": 0.45}, "charges_of_unlike_sites_e": {"Rh1": -0.46, "Rh2": -0.47, "Rh3": -0.17}, "mean_basin_volumes_Å3": {"Rh": 15.4, "Ir": 15.7, "Zn": 10.3}}, "structure": {"cell": {"a": 2.889, "c": 16.083}, "sites": [["Rh", "1a", 0, 0, 0], ["Rh", "2g", 0, 0, 0.1931], ["Rh", "2g", 0, 0, 0.3909], ["Ir", "1d", 0.5, 0.5, 0.5], ["Zn", "2h", 0.5, 0.5, 0.0966], ["Zn", "2h", 0.5, 0.5, 0.2895]], "relaxed_in": "r²SCAN", "starting_structure": "a calculated one from the Alexandria database"}, "ground_state": {"method": "r²SCAN", "program": "our DFT code", "energy_above_hull_meV_per_atom": 53, "magnetic_order": "none"}, "run_times": {"this_property": ["Our DFT code, r²SCAN single point with Bader charges (10 atoms, 676 k-points): 30 s on 4 vCPUs (AMD EPYC)."]}}